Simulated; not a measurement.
{"film": "phosphosilicate glass with one P to eight Si", "guest": "Ta", "charge": "0", "method": "Plane-wave PAW DFT in our DFT code, at Γ, in fixed periodic cells with one added atom of the guest. Many starts were proposed by a learned potential, and r²SCAN found every structure here, with a cutoff of 330 eV, coarse grids and a held total spin. Energies are single points at those structures, with a free spin and the program's search for lower electronic states, in r²SCAN, r²SCAN+rVV10 and PBEsol at 570 eV, and in HSE06 and DD-PBE0 at 510 eV. (The cutoffs are smooth, and the program's warnings quote their upper ends, 10% higher.) Another method may prefer another site, spin or path than r²SCAN's. DD-PBE0 is PBE0 with 1/ε∞ of exact exchange, here 0.46. A full shell with a wide gap was tested for a magnetic state only in r²SCAN. There is no spin–orbit coupling, and no thermal or zero-point term. A cell's highest filled and lowest empty Kohn–Sham levels are given where they lie at the guest, shifted for its images, which can put them outside the gap.", "cells": "The film is modelled by 5 periodic cells, with no surface, which were chosen from 12 for a low energy and a wide gap. Each was built from chosen groups, with no dangling bond, by Wooten, Winer and Weaire's bond switching on our own rough springs, at a chosen 2.2 g/cm³, so its chemistry is assumed, and a deposited film has more defects. The learned potential PET-MAD-S 1.6 then relaxed each, with or without a brief anneal, and kept whichever of 50 or more local disturbances lowered it, and r²SCAN+rVV10 relaxed it to zero stress. This record uses 3 of them.", "check_against_measurements": "This film and charge haven't been checked. In the method's main check, which it missed, singly charged ions' barriers in SiO₂ and As₂Se₃ were about a quarter too low. Six looser comparisons were from 56% too low to 31% too high, and four disputed or doubtful measurements were missed by factors of 2 to 9.", "known_errors": "Cells' barriers scatter by a median 21% of their mean. A missed chain leaves a barrier too high, and a missed site too low. Searched twice as hard from another seed, 11 barriers under 2.8 eV moved by a mean of 7% (37% at worst). Higher ones are usually too high: 11 moved by a mean of 12% (39% at worst), mostly downwards. The RPA, at r²SCAN's structures, differed from 113 full shells' barriers by a mean of 4%, and VASP's r²SCAN from 14 barriers by 1%. In cells four times as large, 9 barriers at charge +1 moved by a mean of 1.4%, and 3 other saddles weren't found again. Real films have rarer and deeper traps, and other defects, than a few small cells do.", "film_alone": {"atoms_in_a_cell": {"Si": 32, "P": 4, "O": 74}, "density_g_per_cm3": 2.31, "r²SCAN_permittivity_at_Γ_as_a_median_of_three_cells": {"static": 4.0, "optical": 2.19}, "gap_at_Γ_eV": {"r²SCAN": 6.0, "r²SCAN+rVV10": 5.88, "PBEsol": 5.3, "HSE06": 7.1, "DD-PBE0": 10.04}}, "definitions": "A cell's barrier is the highest top on the lowest chain of hops found that takes the guest from its lowest site to a site at least 10 Å away, and counts from the lowest site. The search, in r²SCAN, pulled the guest from the low sites in many directions, ran elastic bands between some of them, converged the saddles that mattered, and relaxed to both sides of each. The other methods were run only at the first site and r²SCAN's one or two highest tops, so they can miss their own highest. It's that atom's own barrier, with no field and no other defect. The charge is the whole cell's, and the barrier has no correction for its images. The film's strain energy is that of its atoms as they stand, with the guest taken away, over the untouched film. Its lasting change compares the last site with the first, each emptied and relaxed. Two of the film's atoms count as bonded up to 0.33 Å over their covalent radii's sum, unless both are Si, Ge, B or P and they share two or more N, O or C neighbours. A bond is listed as broken or made only if their distance also changes by over 0.5 Å, and a metal's contacts with metals, Si or Ge aren't listed.", "this_charge's_mean_energy_over_the_stablest_at_mid-gap_eV": {"r²SCAN": 0.0, "HSE06": 0.0}, "mean_barrier_eV": {"r²SCAN": 4.8, "r²SCAN+rVV10": 4.8, "PBEsol": 4.33, "HSE06": 4.76, "DD-PBE0": 5.12}, "methods_spread_percent_of_r²SCAN's": 16, "methods_agree_on_the_cells'_order": true, "rates": {"about": "log₁₀ of the rate a second of such a move, from each method's mean barrier, with an assumed prefactor of 10¹³ a second, no field, and the film and the charge unchanged. An error of 0.2 eV is 1.5 powers of ten at 400 °C.", "100 °C": {"r²SCAN": -51.8, "r²SCAN+rVV10": -51.8, "PBEsol": -45.5, "HSE06": -51.3, "DD-PBE0": -56.2, "r²SCAN's_slowest_and_fastest_cells": [-54.7, -47.4]}, "400 °C": {"r²SCAN": -22.9, "r²SCAN+rVV10": -22.9, "PBEsol": -19.4, "HSE06": -22.6, "DD-PBE0": -25.3, "r²SCAN's_slowest_and_fastest_cells": [-24.5, -20.5]}}, "by_cell": {"cell 1": {"search": "7 paths that a learned potential proposed, 684 pulls (243 of them drawing together atoms of the film that had lost a bond) and 32 bands met 469 sites and 44 converged saddles, in 35,626 force calls, of which the last 4,674 gained little or nothing.", "barrier_eV": {"r²SCAN": 4.48, "r²SCAN+rVV10": 4.52, "PBEsol": 4.13, "HSE06": 4.47, "DD-PBE0": 4.98}, "r²SCAN": {"lowest_site": {"film's_bonds_changed": {"broken": {"P–O": 4}, "made": {"P–O": 1}}, "neighbours_Å": "O 1.86, O 1.89, O 1.93, O 1.95, O 1.97", "guest's_Bader_charge_e": 3.0, "cell's_moment_μB": 1.0, "guest's_Hirshfeld_moment_μB": 0.08, "highest_filled_level": {"over_the_film's_valence_edge_eV": 3.01, "share_on_the_guest": 0.06}, "lowest_empty_level": {"over_the_film's_valence_edge_eV": 4.65, "share_on_the_guest": 0.6}, "film's_strain_energy_eV": 14.82, "atoms_within_3.6_Å_of_the_guest_xyz": "O 1.16 0.32 1.42; O -0.68 -1.69 0.50; O 0.90 -0.97 -1.41; O -1.74 0.82 0.33; O 0.53 1.35 -1.33; P 1.29 0.31 -2.38; O -2.22 0.24 -1.97; P -2.96 0.59 -0.61; P 2.17 0.21 2.62; Si -1.21 -3.21 0.43; O 3.35 1.22 -0.37"}, "highest_top": {"distance_from_the_lowest_site_Å": 8.1, "film's_bonds_changed_since_then": {"broken": {"P–O": 3}, "made": {"P–O": 4}}, "neighbours_Å": "O 1.71, O 1.91, O 2.35, O 2.37, O 2.47, O 2.78", "guest's_Bader_charge_e": 2.33, "cell's_moment_μB": 1.0, "guest's_Hirshfeld_moment_μB": 0.79, "highest_filled_level": {"over_the_film's_valence_edge_eV": 3.12, "share_on_the_guest": 0.63}, "lowest_empty_level": {"over_the_film's_valence_edge_eV": 5.14, "share_on_the_guest": 0.62}, "film's_strain_energy_eV": 13.93, "atoms_within_3.6_Å_of_the_guest_xyz": "O -1.55 -0.74 0.03; O 0.93 -0.26 1.65; O -0.43 2.00 -1.17; O 0.81 -1.15 -1.91; O 2.43 -0.42 -0.21; O -1.04 2.27 1.22; P 2.61 -0.23 1.46; Si 2.25 -1.69 -1.22; Si -1.46 2.90 -0.21; O 2.64 1.40 1.41; Si 0.37 -0.36 -3.30; O 0.88 1.17 -3.15; Si 0.64 2.53 -2.33; O -1.23 -0.51 -3.24"}, "hops": [{"top_eV": 4.34, "neighbours_at_the_top_Å": "O 1.73, O 1.95, O 2.05, P 2.33, O 2.49, O 2.61", "next_site_eV": 0.91, "neighbours_there_Å": "O 1.90, O 1.91, O 1.94, O 1.98, O 2.45", "guest_moves_Å": 4.2, "film's_largest_move_Å": 5.7, "lesser_sites_passed": 12}, {"top_eV": 4.26, "top_is": "the highest point of a pull or a band, as no saddle converged", "neighbours_at_the_top_Å": "O 1.74, O 1.97, O 2.04, O 2.11, O 2.39", "next_site_eV": 1.82, "neighbours_there_Å": "O 1.72, O 1.91, O 2.02, O 2.21", "guest_moves_Å": 1.2, "film's_largest_move_Å": 3.1, "lesser_sites_passed": 1}, {"top_eV": 3.67, "top_is": "the highest point of a pull or a band, as no saddle converged", "neighbours_at_the_top_Å": "O 1.75, O 1.98, O 2.10, O 2.14, O 2.47, O 2.72", "next_site_eV": 1.14, "neighbours_there_Å": "O 1.72, O 1.88, O 1.91, O 2.00, O 2.86", "guest_moves_Å": 0.5, "film's_largest_move_Å": 0.9}, {"top_eV": 3.45, "top_is": "the highest point of a pull or a band, as no saddle converged", "neighbours_at_the_top_Å": "O 1.89, O 1.89, O 1.93, O 2.18, O 2.52", "next_site_eV": 0.02, "neighbours_there_Å": "O 1.87, O 1.88, O 1.92, O 1.96, O 1.98", "guest_moves_Å": 0.5, "film's_largest_move_Å": 3.0, "lesser_sites_passed": 1}, {"top_eV": 3.42, "top_is": "the highest point of a pull or a band, as no saddle converged", "neighbours_at_the_top_Å": "O 1.77, O 1.89, O 1.91, O 2.06, O 2.27, P 2.38", "next_site_eV": 0.96, "neighbours_there_Å": "O 1.72, O 1.89, O 1.90, O 1.92, O 2.82", "guest_moves_Å": 1.3, "film's_largest_move_Å": 2.1}, {"top_eV": 4.48, "top_is": "the highest point of a pull or a band, as no saddle converged", "neighbours_at_the_top_Å": "O 1.71, O 1.91, O 2.35, O 2.37, O 2.47, O 2.78", "next_site_eV": 3.06, "neighbours_there_Å": "O 1.72, O 1.83, O 2.29, O 2.35, O 2.59, O 2.87", "guest_moves_Å": 4.8, "film's_largest_move_Å": 4.3, "lesser_sites_passed": 7}], "film's_bonds_changed_at_the_end": {"broken": {"P–O": 2}, "made": {"Si–O": 1, "P–O": 3}}, "lasting_change_in_the_film_eV": -0.09}}, "cell 2": {"search": "3 paths that a learned potential proposed, 426 pulls (132 of them drawing together atoms of the film that had lost a bond) and 11 bands met 164 sites and 30 converged saddles, in 17,177 force calls, of which the last 7,530 gained little or nothing.", "barrier_eV": {"r²SCAN": 5.01, "r²SCAN+rVV10": 4.98, "PBEsol": 4.43, "HSE06": 5.01, "DD-PBE0": 5.39}, "r²SCAN": {"lowest_site": {"film's_bonds_changed": {"broken": {"P–O": 3}}, "neighbours_Å": "O 1.88, O 1.90, O 1.91, O 1.95", "guest's_Bader_charge_e": 2.66, "cell's_moment_μB": 1.0, "guest's_Hirshfeld_moment_μB": 0.05, "highest_filled_level": {"over_the_film's_valence_edge_eV": 2.38, "share_on_the_guest": 0.05}, "lowest_empty_level": {"over_the_film's_valence_edge_eV": 4.12, "share_on_the_guest": 0.13}, "film's_strain_energy_eV": 13.72, "atoms_within_3.6_Å_of_the_guest_xyz": "O -1.67 -0.46 0.72; O 0.24 -1.44 -1.22; O 1.69 -0.21 0.85; O -0.16 1.93 0.26; P -0.21 1.94 -1.40; Si -2.37 -1.78 1.34; Si 2.40 0.35 2.18; Si 1.19 -1.81 -2.46; O -1.18 -2.78 1.85"}, "highest_top": {"distance_from_the_lowest_site_Å": 6.5, "film's_bonds_changed_since_then": {"broken": {"Si–O": 1, "P–O": 1}, "made": {"P–O": 3}}, "neighbours_Å": "O 1.71, O 1.95, O 2.10, O 2.50, Si 2.60, Si 2.69", "guest's_Bader_charge_e": 2.23, "cell's_moment_μB": 1.0, "guest's_Hirshfeld_moment_μB": 0.32, "highest_filled_level": {"over_the_film's_valence_edge_eV": 2.64, "share_on_the_guest": 0.22}, "lowest_empty_level": {"over_the_film's_valence_edge_eV": 4.02, "share_on_the_guest": 0.34}, "film's_strain_energy_eV": 14.21, "atoms_within_3.6_Å_of_the_guest_xyz": "O 0.89 -1.45 -0.14; O 1.28 1.33 0.65; O -1.77 -0.76 0.84; O -1.83 1.40 -0.96; Si 1.18 0.92 -2.12; Si -0.71 -0.25 2.58; O 0.22 -1.55 2.81; O -0.10 1.14 3.10; O -0.06 1.70 -2.94; O 1.69 -0.40 -3.01; Si 1.81 2.79 1.07; Si -1.28 2.41 -2.18; Si -3.42 -0.61 0.90"}, "hops": [{"top_eV": 1.02, "top_is": "the highest point of a pull or a band, as no saddle converged", "neighbours_at_the_top_Å": "O 1.90, O 1.91, O 1.91, O 1.92", "next_site_eV": 0.17, "neighbours_there_Å": "O 1.87, O 1.88, O 1.93, O 1.95", "guest_moves_Å": 0.2, "film's_largest_move_Å": 2.3, "lesser_sites_passed": 1}, {"top_eV": 2.96, "neighbours_at_the_top_Å": "O 1.78, O 1.89, O 1.89, O 2.20, P 2.35", "next_site_eV": 1.56, "neighbours_there_Å": "O 1.73, O 1.88, O 1.90, P 2.45", "guest_moves_Å": 1.1, "film's_largest_move_Å": 1.5}, {"top_eV": 3.15, "neighbours_at_the_top_Å": "O 1.73, O 1.92, O 2.05, P 2.42", "next_site_eV": 2.67, "neighbours_there_Å": "O 1.73, O 1.91, O 2.13, P 2.50", "guest_moves_Å": 0.5, "film's_largest_move_Å": 1.3}, {"top_eV": 4.58, "top_is": "the highest point of a pull or a band, as no saddle converged", "neighbours_at_the_top_Å": "O 1.72, O 1.91, O 2.43, O 2.45, Si 2.52, O 2.87", "next_site_eV": 3.59, "neighbours_there_Å": "O 1.71, O 1.90, O 1.92, Si 2.57", "guest_moves_Å": 2.8, "film's_largest_move_Å": 2.3, "lesser_sites_passed": 1}, {"top_eV": 5.01, "neighbours_at_the_top_Å": "O 1.71, O 1.95, O 2.10, O 2.50, Si 2.60, Si 2.69", "next_site_eV": 3.06, "neighbours_there_Å": "O 1.72, O 1.95, O 2.31, Si 2.55", "guest_moves_Å": 5.0, "film's_largest_move_Å": 5.6, "lesser_sites_passed": 3}, {"top_eV": 5.0, "neighbours_at_the_top_Å": "O 1.71, O 1.85, O 2.21, O 2.40, O 2.81", "next_site_eV": 3.94, "neighbours_there_Å": "O 1.73, O 1.91, O 2.15, O 2.19, O 2.42", "guest_moves_Å": 3.5, "film's_largest_move_Å": 4.4, "lesser_sites_passed": 2}], "film's_bonds_changed_at_the_end": {"broken": {"Si–O": 2, "P–O": 1}, "made": {"Si–Si": 1, "P–O": 3}}, "lasting_change_in_the_film_eV": 5.73}}, "cell 3": {"search": "1213 pulls (551 of them drawing together atoms of the film that had lost a bond) and 19 bands met 612 sites and 77 converged saddles, in 56,802 force calls, of which the last 15,125 gained little or nothing.", "barrier_eV": {"r²SCAN": 4.92, "r²SCAN+rVV10": 4.89, "PBEsol": 4.44, "HSE06": 4.81, "DD-PBE0": 4.99}, "r²SCAN": {"lowest_site": {"film's_bonds_changed": {"broken": {"P–O": 3}, "made": {"Si–O": 1}}, "neighbours_Å": "O 1.89, O 1.90, O 1.93, O 1.96, O 2.51", "guest's_Bader_charge_e": 2.73, "cell's_moment_μB": 1.0, "guest's_Hirshfeld_moment_μB": 0.03, "highest_filled_level": {"over_the_film's_valence_edge_eV": 2.85, "share_on_the_guest": 0.03}, "lowest_empty_level": {"over_the_film's_valence_edge_eV": 4.54, "share_on_the_guest": 0.15}, "film's_strain_energy_eV": 13.33, "atoms_within_3.6_Å_of_the_guest_xyz": "O 1.30 -1.32 0.36; O -1.54 -1.09 -0.23; O 1.12 1.15 -1.07; O 0.07 0.31 1.94; P -0.78 1.69 1.53; O -0.30 -1.04 -2.26; Si -1.37 -2.19 -1.45; Si 2.04 2.46 -0.93; Si 2.28 -2.33 1.13"}, "highest_top": {"distance_from_the_lowest_site_Å": 8.8, "film's_bonds_changed_since_then": {"broken": {"Si–O": 1, "P–O": 1}, "made": {"Si–O": 1, "P–O": 3}}, "neighbours_Å": "O 1.80, O 2.09, O 2.22, O 2.50", "guest's_Bader_charge_e": 1.76, "cell's_moment_μB": 1.0, "guest's_Hirshfeld_moment_μB": 0.91, "highest_filled_level": {"over_the_film's_valence_edge_eV": 3.47, "share_on_the_guest": 0.73}, "lowest_empty_level": {"over_the_film's_valence_edge_eV": 4.71, "share_on_the_guest": 0.53}, "film's_strain_energy_eV": 8.83, "atoms_within_3.6_Å_of_the_guest_xyz": "O 1.80 0.05 0.08; O -1.04 -1.01 -1.50; O 0.32 0.25 2.18; P -0.94 -2.19 -0.49; O -1.71 -1.62 0.84; O 1.61 0.74 -2.36; Si 1.43 -1.01 2.59; O -2.09 0.80 2.20; O 0.96 -2.46 1.97; Si -0.76 1.19 3.04; O 0.16 -3.34 -0.39; Si 3.27 -0.89 0.35; O -2.25 2.07 -1.72; Si 1.48 -3.19 0.62; O 2.68 -2.37 -0.06"}, "hops": [{"top_eV": 4.43, "top_is": "the highest point of a pull or a band, as no saddle converged", "neighbours_at_the_top_Å": "O 1.71, O 1.91, O 2.13, O 2.25", "next_site_eV": 2.6, "neighbours_there_Å": "O 1.90, O 1.93, O 2.01, O 2.33, Si 2.59", "guest_moves_Å": 2.5, "film's_largest_move_Å": 2.4, "lesser_sites_passed": 6}, {"top_eV": 4.24, "neighbours_at_the_top_Å": "O 1.86, O 1.90, O 2.24", "next_site_eV": 2.17, "neighbours_there_Å": "O 1.92, O 1.92, O 1.95, O 2.49, Si 2.59", "guest_moves_Å": 1.3, "film's_largest_move_Å": 1.9}, {"top_eV": 4.1, "neighbours_at_the_top_Å": "O 1.94, O 1.97, O 2.11, O 2.37, Si 2.44, O 2.47", "next_site_eV": 2.26, "neighbours_there_Å": "O 1.93, O 1.93, O 1.98, O 2.29, Si 2.54", "guest_moves_Å": 1.5, "film's_largest_move_Å": 1.1, "lesser_sites_passed": 2}, {"top_eV": 4.9, "neighbours_at_the_top_Å": "O 1.77, O 1.90, O 2.21, O 2.34, O 2.59", "next_site_eV": 2.47, "neighbours_there_Å": "O 1.88, O 1.89, O 1.91, O 2.00", "guest_moves_Å": 2.6, "film's_largest_move_Å": 6.0, "lesser_sites_passed": 16}, {"top_eV": 4.83, "neighbours_at_the_top_Å": "O 1.84, O 1.98, Si 2.47, O 2.54, O 2.73, O 2.89", "next_site_eV": 2.7, "neighbours_there_Å": "O 1.92, O 2.02, O 2.03, O 2.05, Si 2.57", "guest_moves_Å": 3.4, "film's_largest_move_Å": 1.4, "lesser_sites_passed": 10}, {"top_eV": 4.92, "neighbours_at_the_top_Å": "O 1.80, O 2.09, O 2.22, O 2.50", "next_site_eV": 3.24, "neighbours_there_Å": "O 1.72, O 1.96, O 2.06, O 2.52", "guest_moves_Å": 4.8, "film's_largest_move_Å": 3.6, "lesser_sites_passed": 5}], "film's_bonds_changed_at_the_end": {"broken": {"Si–O": 1, "P–O": 2}, "made": {"P–O": 3}}, "lasting_change_in_the_film_eV": 5.39}}}, "doubts": ["Some of these results are doubtful; see the notes after them."], "notes_on_the_results": {"doubts": ["The highest top in cell 1 is the highest point of a pull or a band, as no saddle converged, so it's rough.", "In cell 1 the guest leaves the film damaged, so a lower way probably exists, which may be a collective one.", "At the highest top in cell 2, the program questions the state or energy in DD-PBE0 (unconfirmed_state).", "In cell 2 the guest leaves the film damaged, so a lower way probably exists, which may be a collective one.", "In cell 3 the guest leaves the film damaged, so a lower way probably exists, which may be a collective one."]}, "run_times": ["further relaxations at one charge, in r²SCAN at the searches' cutoff, in our DFT code, 3 runs (111 atoms): 136 to 157 s each on one H100.", "a stretch of the search for hops, in r²SCAN at the searches' cutoff, in our DFT code, 11 runs (111 atoms): 766 to 4,250 s each on one H100.", "searches for saddles and their ends with a learned potential, and not DFT, 6 runs (111 atoms): 585 to 872 s each on one shared H100.", "saddles from proposed paths, in r²SCAN at the searches' cutoff, in our DFT code, 2 runs (111 atoms): 206 to 505 s each on one H100.", "bands that could complete a lower chain, in r²SCAN at the searches' cutoff, in our DFT code (111 atoms): 138 s on one H100.", "single points in r²SCAN, with the search for lower states, in our DFT code, 12 runs (110 to 111 atoms): 91 to 1,307 s each on 8 vCPUs (AMD EPYC 9755).", "single points in r²SCAN, then r²SCAN+rVV10, then PBEsol, with the search for lower states, in our DFT code, 9 runs (111 atoms): 190 to 509 s each on 8 vCPUs (AMD EPYC 9755).", "single points in HSE06, then DD-PBE0, with the search for lower states, in our DFT code, 9 runs (111 atoms): 25 to 52 s each on one H100.", "relaxations of the film with the guest taken out, in r²SCAN at the searches' cutoff, in our DFT code, 3 runs (110 atoms): 505 to 539 s each on 4 vCPUs (AMD EPYC 9755)."]}